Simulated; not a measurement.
{"formula": "Ba2ZrS4", "space_group": "I4/mmm", "property": "relaxed structure and ground state", "method": {"name": "revPBE+D3", "program": "dft", "in_general": "The crystal is relaxed with density functional theory in a plane-wave PAW code, using revPBE+D3, with spin. That is revPBE, a GGA functional, with the D3(BJ) correction for dispersion forces. DFT starts from a learned potential's guess (PET-MAD or PET-OMat) where that lies near the starting structure, and from the starting structure too where the guess goes far. A few collinear magnetic orders are tried wherever a moment survives, and the relaxation keeps the starting symmetry unless such an order lowers it. All this is at 0 K, for perfectly ordered crystals, without zero-point energy, spin–orbit coupling or a Hubbard U."}, "structure": {"cell": {"a": 4.933, "c": 15.66}, "sites": [["Ba", "4e", 0, 0, 0.358], ["Zr", "2a", 0, 0, 0], ["S", "4c", 0, 0.5, 0], ["S", "4e", 0, 0, 0.1642]], "relaxed_in": "revPBE+D3", "starting_structure": "a calculated one from the Materials Project", "before_relaxation": {"space_group": "I4/mmm", "cell": {"a": 4.989, "c": 15.881}, "sites": [["Ba", "4e", 0, 0, 0.3582], ["Zr", "2a", 0, 0, 0], ["S", "4c", 0, 0.5, 0], ["S", "4e", 0, 0, 0.1627]]}}, "values": {"volume_Å3_per_atom": 27.22, "density_g_per_cm3": 4.31, "formation_energy_eV_per_atom": -2.022, "band_gap_eV": 0.61, "least_direct_gap_eV": 0.73, "magnetic_order": "none"}, "notes_on_the_results": {"notes": ["Relaxed Ba₂ZrS₄: space group I4/mmm, 7 atoms in the primitive cell, 27.22 Å³ per atom, 4.31 g/cm³", "Neighbours: Ba has 9 S (1 at 3.04, 4 at 3.32 and 4 at 3.51 Å). Zr has 6 S (4 at 2.47 and 2 at 2.57 Å) [ZrS₆ octahedron]. S1 has 2 Zr at 2.47 Å (180° apart) and 4 Ba at 3.32 Å. S2 has 1 Zr at 2.57 Å and 5 Ba (1 at 3.04 and 4 at 3.51 Å).", "Formation energy: −2.022 eV per atom, from bcc Ba (space group Im-3m), hcp Zr (space group P6_3/mmc) and orthorhombic S₈ (space group Fddd).", "Magnetism: no moments survive from a start with parallel spins.", "Band gap (revPBE+D3): 0.61 eV, indirect, from the zone-boundary point k = (0.5, 0.5, 0) to Γ. The least direct gap is 0.73 eV, at Γ. Here k is in the reciprocal axes of the conventional cell."]}, "run_times": {"this_calculation": ["revPBE+D3 single point, 3 runs (7 atoms): from 5 s (243 k-points) to 9 s (256 k-points) on 4 vCPUs, summing to 20 s.", "revPBE+D3 relaxation (7 atoms, 100 k-points, 5 steps): 11 s on 4 vCPUs (Intel Xeon).", "revPBE+D3 single point with band energies, 2 runs (7 atoms, 147 k-points): 7 s (bands at 66 k-points) and 7 s (bands at 7 k-points) on 4 vCPUs.", "s-dftd3, D3 dispersion energies at several volumes (7 atoms): 1 s on 4 vCPUs (AMD EPYC).", "Together these used 3.1 vCPU-minutes."]}}